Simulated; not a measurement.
{"formula": "YGa3Al2", "space_group": "P-3m1", "property": "relaxed structure and formation energy", "method": {"name": "r²SCAN", "program": "dft", "known_error": "On alloys and other crystals with few anions or none in our tests, it missed measured formation enthalpies by 0.05 eV per atom and volumes by 1.5% on average. Its competing phases and elements may have used any of our builds. Put on one zero, their energies agreed within 0.13 meV per atom in nine of ten, but about one magnetic run in fifty ended in another state."}, "notes": ["A learned potential took the relaxation's first steps, and DFT finished it. No distortion of lower symmetry was looked for, except any that an order of spins or orbitals brings, so the crystal may be unstable against one.", "The hull is built from a list of measured and predicted phases of these elements, in the same method. Most of those were relaxed by a learned potential and then loosely by DFT, which in a few left the potential's cell as it was.", "In our tests the cohesive energies of 22 transition metals missed by 0.4 eV per atom on average, and a compound carries its elements' errors in proportion.", "The states at the Fermi level are averaged over about 0.1 eV.", "A label such as Ga1 counts that element's sites, in the structure's order.", "The formation energy is relative to hcp Y (ferromagnetic in r²SCAN, unlike the real metal; the moments lower that metal by about 40 meV per Y atom), α-Ga and fcc Al.", "Our list of phases has no other structure of this formula, so none was compared."], "values": {"formation_energy_eV_per_atom": -0.327, "energy_above_hull_meV_per_atom": 65, "cohesive_energy_eV_per_atom": 3.63, "band_gap_eV": 0.0, "states_at_fermi_level_per_eV_per_atom": 0.17, "unenhanced_sommerfeld_coefficient_mJ_per_K2_per_mol_of_atoms": 0.4, "density_g_per_cm3": 5.28, "volume_Å3_per_atom": 18.46, "magnetic_order": "none", "dimensions_of_bonding": 3, "is_polar": false, "nearest_neighbours_Å": {"Ga–Al": 2.63, "Y–Ga": 3.07}, "neighbours": {"Y": "8 Ga (6 at 3.07 and 2 at 3.13 Å) and 6 Al at 3.25 Å", "Ga1": "6 Al at 2.87 Å, 6 Ga at 3.02 Å and 2 Y at 3.13 Å", "Ga2": "4 Al (3 at 2.63 and 1 at 2.71 Å), 3 Ga at 3.02 Å and 3 Y at 3.07 Å", "Al": "7 Ga (3 at 2.63, 1 at 2.71 and 3 at 2.87 Å) and 3 Y at 3.25 Å"}, "shortest_distances_of_other_pairs_Å": {"Al–Al": 3.54}, "lowest_mixture_of_other_formulas": [{"formula": "Y3Ga8", "space_group": "C2/m", "share_of_atoms": 0.55, "formation_energy_eV_per_atom": -0.64, "structure_is_by_analogy": true}, {"formula": "Al", "share_of_atoms": 0.333}, {"formula": "YGa6", "space_group": "P4/nbm", "share_of_atoms": 0.117, "formation_energy_eV_per_atom": -0.345, "structure_is_from": "the Materials Project"}], "energy_above_that_mixture_meV_per_atom": 65}, "structure": {"cell": {"a": 4.521, "c": 6.257}, "sites": [["Y", "1a", 0, 0, 0], ["Ga", "1b", 0, 0, 0.5], ["Ga", "2d", "1/3", "2/3", 0.2577], ["Al", "2d", "1/3", "2/3", 0.6911]], "relaxed_in": "r²SCAN", "before_relaxation": {"source": "a calculated one from the Alexandria database", "space_group": "P-3m1", "cell": {"a": 4.589, "c": 6.234}, "sites": [["Y", "1a", 0, 0, 0], ["Ga", "1b", 0, 0, 0.5], ["Ga", "2d", "1/3", "2/3", 0.2591], ["Al", "2d", "1/3", "2/3", 0.6973]]}}, "notes_on_the_results": {"notes": ["No moments survive from a start with parallel spins."]}, "run_times": {"relaxation_and_ground_state": ["The learned potential PET-MAD, first guess at the structure, which DFT may not use (6 atoms): 17 s on 4 vCPUs (AMD EPYC).", "r²SCAN single point, 4 runs (6 atoms): from 4 s (100 k-points, spin-polarised) to 11 s (384 k-points, spin-polarised, light settings) on 4 vCPUs (Intel Xeon), summing to 28 s.", "r²SCAN relaxation (6 atoms, 384 k-points, 6 steps): 12 s on 4 vCPUs (Intel Xeon).", "r²SCAN relaxation (6 atoms, 972 k-points, 4 steps): 6 s on 16 vCPUs (AMD EPYC).", "r²SCAN single point with band energies (6 atoms, 525 k-points, bands at 231 k-points): 14 s on 4 vCPUs (Intel Xeon).", "Together these used 6.3 vCPU-minutes."]}}